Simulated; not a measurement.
{"formula": "Mg4Ta2O9", "space_group": "P-3c1", "property": "core-level shift in X-ray photoemission", "of": {"line": "O 1s", "reference": "IrO₂, in space group 136"}, "method": {"name": "r²SCAN without spin–orbit coupling, with a core electron taken out of one atom in a supercell of 90 atoms, and the valence electrons relaxed (ΔSCF). Our own script subtracts the reference crystal's result", "program": "VASP 6.6.1, with our DFT code and pydefect 0.10.1 for a charged supercell's images", "known_error": "In our tests on 16 lines of oxides with a gap, 11 shifts were 0.4 to 1.5 eV above the measured ones, by 1.1 on average, and the others, which were Ti's and those of the narrow-gap Bi₂O₂Se, were up to 0.8 below them."}, "notes": ["The hole leaves the supercell charged. The screening part includes a correction of +0.52 eV for its periodic images, with the electrons' permittivity of 3.5 to 3.6 that our DFT code gives in r²SCAN.", "Counted from the valence band's top, as the known error's measurements of such crystals are too, a shift tells as much of that top as of the atom's charge. Counted from the Fermi level, as most spectra are, the line would lie higher by up to that top's real distance from the conduction band. The top is r²SCAN's, whose error differs between kinds of state, so a small shift between two crystals with unlike tops may be the functional's.", "The sites of O are numbered as the structure lists them, and a value without a site is the mean over its atoms.", "A positive shift is a higher binding energy than the reference's. The initial-state part is from the level's depth in the ground state, and the screening part is positive where the hole is screened less well than in the reference. Satellites, vibrations and surfaces are left out.", "The level's depth is from the crystal's own cell, and the screening part from two runs of the supercell with the same settings, with the hole and without. There the hole's atom is a species of its own, and the others may have softer PAW files.", "The reference was calculated at its measured structure.", "The remaining notes are on the crystal's structure and ground state.", "In a wide-gap oxide of Ti, V, Nb, Ta, Mo or W, the gap in r²SCAN is typically 0 to 15% below the measured edge of absorption, by our tests."], "values": {"binding_energy_from_the_valence_band_top_eV": 527.94, "binding_energy_shift_eV": -2.06, "initial_state_part_eV": -4.03, "screening_part_eV": 1.96, "binding_energy_from_the_valence_band_top_by_site_eV": {"O1": 527.8, "O2": 528.0}, "binding_energy_shift_by_site_eV": {"O1": -2.2, "O2": -2.0}, "initial_state_part_by_site_eV": {"O1": -4.21, "O2": -3.93}, "screening_part_by_site_eV": {"O1": 2.02, "O2": 1.93}, "counted_from": "the valence band's top", "reference_counted_from": "the Fermi level"}, "structure": {"cell": {"a": 5.155, "c": 14.029}, "sites": [["Mg", "4d", "1/3", "2/3", 0.0162], ["Mg", "4d", "1/3", "2/3", 0.3094], ["Ta", "4c", 0, 0, 0.1427], ["O", "6f", 0.2885, 0, 0.25], ["O", "12g", 0.0287, 0.3467, 0.9153]], "relaxed_in": "r²SCAN", "starting_structure": "a measured one from the Crystallography Open Database"}, "ground_state": {"method": "r²SCAN", "program": "our DFT code", "energy_above_hull_meV_per_atom": 0, "magnetic_order": "none"}, "run_times": {"this_property": ["Our DFT code, r²SCAN DFPT permittivity and Born charges with their ground state (30 atoms, 36 k-points, 36-point k-mesh for the field's response in a reduced basis): 82 s on 16 vCPUs (AMD EPYC).", "pydefect, image-charge correction: 2 s on 4 vCPUs (AMD EPYC).", "Its runs, timed or not, include those on its reference."]}}